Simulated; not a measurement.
{"formula": "NiVO4", "space_group": "Cm", "property": "relaxed structure and formation energy", "method": {"name": "r²SCAN+U (U = 2.4 eV on Ni and 1 eV on V)", "program": "dft", "known_error": "On oxides and halides with a U in our tests, it missed measured formation enthalpies by 0.03 eV per atom and volumes by 1% on average. Its competing phases and elements may have used one too. Put on one zero, their energies agreed within 0.13 meV per atom in nine of ten, but about one magnetic run in fifty ended in another state."}, "notes": ["A learned potential took the relaxation's first steps, and DFT finished it. No distortion of lower symmetry was looked for, except any that an order of spins or orbitals brings, so the crystal may be unstable against one.", "The hull is built from a list of measured and predicted phases of these elements, in the same method. Most of those were relaxed by a learned potential and then loosely by DFT, which in a few left the potential's cell as it was.", "The energies of the metals with a U, and of O₂, F₂ and Cl₂, each have a shift that is fitted to measured formation enthalpies.", "A label such as Ni1 counts that element's sites, in the structure's order.", "The formation energy is relative to Ni's fitted energy, V's fitted energy and O₂'s fitted energy.", "In our tests on oxides, the gap in r²SCAN with a U missed measured ones by 0.5 eV on average, and was about as often too wide as too narrow.", "r²SCAN+U can choose the wrong magnetic order, or give one to a crystal that really has none."], "caution": "Some of these results are doubtful; see the notes after them.", "values": {"formation_energy_eV_per_atom": -1.685, "energy_above_hull_meV_per_atom": 136, "band_gap_eV": 0.6, "gap_is_direct": false, "least_direct_gap_eV": 0.63, "density_g_per_cm3": 4.86, "volume_Å3_per_atom": 9.88, "magnetic_order": "ferromagnetic", "kind_of_order_is_decided_in_this_method": true, "net_moment_μB_per_formula_unit": 1.0, "dimensions_of_bonding": 3, "is_polar": true, "nearest_neighbours_Å": {"V–O": 1.71, "Ni–O": 1.87}, "neighbours": {"Ni1": "6 O at 1.89 to 2.10 Å [NiO₆ octahedron, uneven bonds, angles 78 to 101°]", "Ni2": "6 O at 1.87 to 1.98 Å [NiO₆ octahedron, angles 80 to 99°]", "V1": "6 O (5 at 1.72 to 1.86 and 1 at 2.51 Å) [VO₅ square pyramid]", "V2": "6 O at 1.71 to 2.12 Å [VO₆ octahedron, uneven bonds, angles 78 to 107°]", "O1": "2 V at 1.72 and 2.12 Å and 1 Ni at 1.90 Å", "O2, O4 and O5": "2 Ni at 1.87 to 2.10 Å and 1 V at 1.71 to 1.87 Å", "O3": "2 V at 1.73 and 2.51 Å and 1 Ni at 1.87 Å", "O6": "2 V at 1.86 and 1.95 Å and 1 Ni at 1.92 Å"}, "shortest_distances_of_other_pairs_Å": {"Ni–V": 2.69, "V–V": 3.44, "Ni–Ni": 3.48}, "lowest_mixture_of_other_formulas": [{"formula": "Ni2V2O7", "space_group": "P2_1/c", "share_of_atoms": 0.917, "formation_energy_eV_per_atom": -1.987, "structure_is_from": "the Materials Project"}, {"formula": "O2", "share_of_atoms": 0.083}], "energy_above_that_mixture_meV_per_atom": 136}, "structure": {"cell": {"a": 8.667, "b": 6.354, "c": 5.606, "beta": 129.81}, "sites": [["Ni", "2a", 0, 0, 0], ["Ni", "2a", 0.4834, 0, 0.73], ["V", "2a", 0.0346, 0, 0.5371], ["V", "2a", 0.5175, 0, 0.2851], ["O", "2a", 0.2924, 0, 0.7937], ["O", "2a", 0.3066, 0, 0.2967], ["O", "2a", 0.6581, 0, 0.1639], ["O", "2a", 0.684, 0, 0.6812], ["O", "4b", 0.4872, 0.3123, 0.7264], ["O", "4b", 0.4887, 0.3053, 0.2503]], "relaxed_in": "r²SCAN+U (U = 2.4 eV on Ni and 1 eV on V)", "before_relaxation": {"source": "a calculated one from the Alexandria database", "space_group": "I4_1md", "cell": {"a": 6.519, "c": 5.703}, "sites": [["Ni", "4a", 0, 0, 0], ["V", "4a", 0, 0, 0.4988], ["O", "8b", 0, 0.1872, 0.2577], ["O", "8b", 0, 0.195, 0.7395]]}}, "notes_on_the_results": {"notes": ["The crystal's relaxation began in space group I4_1md with 12 atoms in the primitive cell, and didn't keep that symmetry.", "Through its 6 O, each Ni shares edges with 2 V, and corners with 4 Ni (Ni–O–Ni 128 to 133°) and 4 V. Through its 6 O, each V shares edges with 2 Ni, and corners with 4 Ni and 4 V (V–O–V 123 to 135°).", "Another structure of this formula, one built by analogy with a form of NiCrO₄, in space group Cmcm, lies 4 meV per atom below the crystal, which counts as a tie, and its volume is about 13% larger.", "Occupations of the d shells' natural orbitals, out of 1 for each spin, with U = 2.4 eV on Ni and 1 eV on V: Ni2, majority 0.99 × 3, 0.94, 0.66 and minority 0.99 × 3, 0.34, 0.23; Ni1, majority 0.99 × 3, 0.96, 0.71 and minority 0.99 × 3, 0.31, 0.19; V2, majority 0.38, 0.36, 0.32, 0.30, 0.27 and minority 0.37, 0.34, 0.30, 0.26, 0.25; V1, majority 0.39, 0.37, 0.33, 0.32, 0.25 and minority 0.37, 0.35, 0.30, 0.29, 0.17.", "The electrons with a U may settle in several states, and this is the lowest that a search found in this cell.", "The band gap is indirect, from Γ to a point near k = (0.03, 0.37, −0.5). Both edges of the gap belong to the majority spin. The least direct gap within one spin lies at a point near k = (0, 0.19, 0.5). Here k is in the reciprocal axes of the conventional cell."]}, "run_times": {"relaxation_and_ground_state": ["The learned potential PET-OMat, first guess at the structure, which DFT may not use (12 atoms): 14 s on 4 vCPUs (AMD EPYC).", "r²SCAN+U single point, 23 runs: from 7 s (12 atoms, 72 k-points, light settings) to 28 s (12 atoms, 360 k-points, spin-polarised) on 4 vCPUs (AMD EPYC), summing to 6.3 min.", "r²SCAN+U single point, 26 runs (spin-polarised): from 14 s (24 atoms, 64 k-points, light settings) to 1.9 min (48 atoms, 96 k-points) on 16 vCPUs (AMD EPYC), summing to 12 min.", "r²SCAN+U search for the lowest filling of the orbitals, 4 runs (spin-polarised, light settings): from 18 s to 42 s (both of those: 12 atoms, 3×3×3 k-mesh) on 4 vCPUs (AMD EPYC), summing to 2.0 min.", "r²SCAN+U relaxation, 13 runs (spin-polarised): from 18 s (12 atoms, 192 k-points, 7 steps) to 2.0 min (48 atoms, 40 k-points, 7 steps) on 16 vCPUs (AMD EPYC), summing to 11 min.", "r²SCAN+U single point with band energies, 2 runs (12 atoms, 7×7×7 k-mesh, spin-polarised): 23 s (bands at 27 k-points) and 37 s (bands at 284 k-points) on 16 vCPUs (AMD EPYC).", "Together these used 6.9 vCPU-hours."]}}